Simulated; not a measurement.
{"material": "amorphous Be₀.₇Hf₀.₃O₁.₃ on 4H-SiC", "family": "amorphous insulators on GaN and silicon carbide", "design": {"channel": "4H-SiC", "host": "Be", "guest": "Hf", "share": 0.3, "nitrogen": 0}, "what": "one periodic stack of amorphous Be₀.₇Hf₀.₃O₁.₃ and 4H-SiC(0001), with two interfaces", "formula": "Be35Hf15C120H24O77Si120", "method": "Quenched from the melt with the learned potential PET-MAD, and partly relaxed in r²SCAN with the channel's inner planes held. The barriers use this stack's line-up, HSE06 edges for the channel, and dielectric-dependent PBE0 edges for the vibrating glass. The channel is two mirrored halves, whose backs are capped with hydrogen and face each other across a gap.", "check_against_measurements": {"summary": "Barriers for holes were compared with 18 photoemission values from three groups, mostly of simple oxides on GaN. A change of insulator within one group's values was 0.63 eV off, against 1.03 eV for predicting no change, but among the metal oxides alone it was hardly better than predicting no change. Barriers for electrons failed the same check (1.6 eV off, no better than no change), and oxynitrides, the interface's own dipole and the other properties are unchecked.", "properties": {"barrier for holes": {"bar": "missed, with an error in a change of 0.63 eV, where 0.5 was allowed and predicting no change gives 1.03", "least_change_taken_as_resolved": "0.65 eV"}}, "failed": {"barrier for electrons": "an error in a change of 1.63 eV, against a bar of 0.50 and 1.60 for predicting no change"}}, "known_limit": "Against 12 measured cases on GaN and SiC, ten of this method's conduction edges were within about 0.8 eV, as often high as low. MgO's was about 3 eV too low, and that of an oxide of Al and Ti 1.5 eV too high. So a change in the barrier for electrons between insulators was no better than predicting none.", "caveats": ["By our own rule, a cell is partly crystallised if its cations' strongest Bragg peak is over half a perfect crystal's. Glassy ones have 0.15 to 0.4 of it, and some lie between.", "The hybrid's gaps of these glasses can miss those of real films by about 2 eV either way. Silica's is 9.9 eV against a measured 8.9 (Afanas'ev and Stesmans, 2000), and MgO's barriers on GaN are 2.3 eV for holes and 0.1 for electrons, against a measured 1.2 and 2.8 (Supardan and colleagues, 2019)."], "quench_ps": 13.8, "partly_crystallised": false, "strongest_bragg_peak_of_the_cations": 0.231, "barriers_ev": {"electrons": 1.327, "holes": 2.647}, "r2scan_gap_at_one_k_point_ev": 2.788, "largest_force_left_ev_angstrom": 0.064, "structure_from_learned_potential": {"lattice_angstrom": [[9.228, 5.328, 0.0], [-9.228, 5.328, 0.0], [0.0, 0.0, 43.635]], "sites_fractional": [["Si", 0.0015, 0.5036, 0.6287], ["Si", 0.1671, 0.8338, 0.6267], ["Si", 0.9949, 0.9931, 0.6291], ["Si", 0.1613, 0.3298, 0.6282], ["Si", 0.3288, 0.6653, 0.6297], ["Si", 0.3315, 0.1646, 0.6274], ["Si", 0.5006, 0.5046, 0.6267], ["Si", 0.6668, 0.8342, 0.628], ["Si", 0.5027, 0.0058, 0.6298], ["Si", 0.6727, 0.3316, 0.6278], ["Si", 0.8261, 0.6553, 0.6279], ["Si", 0.8358, 0.1678, 0.6291], ["C", 0.1666, 0.6668, 0.6134], ["C", 0.3349, 0.0013, 0.6133], ["C", 0.1628, 0.1629, 0.6142], ["C", 0.3297, 0.498, 0.6142], ["C", 0.4978, 0.8333, 0.6157], ["C", 0.5018, 0.3337, 0.6149], ["C", 0.667, 0.668, 0.613], ["C", 0.8337, 0.0003, 0.614], ["C", 0.6692, 0.1656, 0.6133], ["C", 0.8345, 0.4971, 0.6125], ["C", 0.995, 0.8276, 0.6142], ["C", 0.0002, 0.3354, 0.6141], ["Si", 0.1666, 0.6664, 0.5704], ["Si", 0.3341, 0.0005, 0.5703], ["Si", 0.1654, 0.1657, 0.5706], ["Si", 0.3322, 0.4997, 0.5706], ["Si", 0.4992, 0.8335, 0.5713], ["Si", 0.5005, 0.3332, 0.5707], ["Si", 0.6671, 0.6672, 0.5701], ["Si", 0.8335, 0.0002, 0.5707], ["Si", 0.6673, 0.1663, 0.5705], ["Si", 0.8338, 0.4994, 0.57], ["Si", 0.9986, 0.8322, 0.5707], ["Si", 0.9998, 0.3338, 0.5707], ["C", 0.1667, 0.5, 0.556], ["C", 0.3333, 0.8333, 0.556], ["C", 0.1667, 1.0, 0.556], ["C", 0.3333, 0.3333, 0.556], ["C", 0.5, 0.6667, 0.556], ["C", 0.5, 0.1667, 0.556], ["C", 0.6667, 0.5, 0.556], ["C", 0.8333, 0.8333, 0.556], ["C", 0.6667, 1.0, 0.556], ["C", 0.8333, 0.3333, 0.556], ["C", 0.0, 0.6667, 0.556], ["C", 0.0, 0.1667, 0.556], ["Si", 0.1667, 0.5, 0.5126], ["Si", 0.3333, 0.8333, 0.5126], ["Si", 0.1667, 1.0, 0.5126], ["Si", 0.3333, 0.3333, 0.5126], ["Si", 0.5, 0.6667, 0.5126], ["Si", 0.5, 0.1667, 0.5126], ["Si", 0.6667, 0.5, 0.5126], ["Si", 0.8333, 0.8333, 0.5126], ["Si", 0.6667, 1.0, 0.5126], ["Si", 0.8333, 0.3333, 0.5126], ["Si", 0.0, 0.6667, 0.5126], ["Si", 0.0, 0.1667, 0.5126], ["C", 0.1667, 0.6667, 0.4982], ["C", 0.3333, 0.0, 0.4982], ["C", 0.1667, 0.1667, 0.4982], ["C", 0.3333, 0.5, 0.4982], ["C", 0.5, 0.8333, 0.4982], ["C", 0.5, 0.3333, 0.4982], ["C", 0.6667, 0.6667, 0.4982], ["C", 0.8333, 0.0, 0.4982], ["C", 0.6667, 0.1667, 0.4982], ["C", 0.8333, 0.5, 0.4982], ["C", 0.0, 0.8333, 0.4982], ["C", 0.0, 0.3333, 0.4982], ["Si", 0.1667, 0.6667, 0.4549], ["Si", 0.3333, 0.0, 0.4549], ["Si", 0.1667, 0.1667, 0.4549], ["Si", 0.3333, 0.5, 0.4549], ["Si", 0.5, 0.8333, 0.4549], ["Si", 0.5, 0.3333, 0.4549], ["Si", 0.6667, 0.6667, 0.4549], ["Si", 0.8333, 0.0, 0.4549], ["Si", 0.6667, 0.1667, 0.4549], ["Si", 0.8333, 0.5, 0.4549], ["Si", 0.0, 0.8333, 0.4549], ["Si", 0.0, 0.3333, 0.4549], ["C", 1.0, 0.5, 0.4406], ["C", 0.1667, 0.8333, 0.4406], ["C", 0.0, 0.0, 0.4406], ["C", 0.1667, 0.3333, 0.4406], ["C", 0.3333, 0.6667, 0.4406], ["C", 0.3333, 0.1667, 0.4406], ["C", 0.5, 0.5, 0.4406], ["C", 0.6667, 0.8333, 0.4406], ["C", 0.5, 1.0, 0.4406], ["C", 0.6667, 0.3333, 0.4406], ["C", 0.8333, 0.6667, 0.4406], ["C", 0.8333, 0.1667, 0.4406], ["Si", 1.0, 0.5, 0.3972], ["Si", 0.1667, 0.8333, 0.3972], ["Si", 0.0, 0.0, 0.3972], ["Si", 0.1667, 0.3333, 0.3972], ["Si", 0.3333, 0.6667, 0.3972], ["Si", 0.3333, 0.1667, 0.3972], ["Si", 0.5, 0.5, 0.3972], ["Si", 0.6667, 0.8333, 0.3972], ["Si", 0.5, 1.0, 0.3972], ["Si", 0.6667, 0.3333, 0.3972], ["Si", 0.8333, 0.6667, 0.3972], ["Si", 0.8333, 0.1667, 0.3972], ["C", 0.1667, 0.6667, 0.3828], ["C", 0.3333, 0.0, 0.3828], ["C", 0.1667, 0.1667, 0.3828], ["C", 0.3333, 0.5, 0.3828], ["C", 0.5, 0.8333, 0.3828], ["C", 0.5, 0.3333, 0.3828], ["C", 0.6667, 0.6667, 0.3828], ["C", 0.8333, 0.0, 0.3828], ["C", 0.6667, 0.1667, 0.3828], ["C", 0.8333, 0.5, 0.3828], ["C", 0.0, 0.8333, 0.3828], ["C", 0.0, 0.3333, 0.3828], ["H", 0.1667, 0.6667, 0.3582], ["H", 0.3333, 0.0, 0.3582], ["H", 0.1667, 0.1667, 0.3582], ["H", 0.3333, 0.5, 0.3582], ["H", 0.5, 0.8333, 0.3582], ["H", 0.5, 0.3333, 0.3582], ["H", 0.6667, 0.6667, 0.3582], ["H", 0.8333, 0.0, 0.3582], ["H", 0.6667, 0.1667, 0.3582], ["H", 0.8333, 0.5, 0.3582], ["H", 0.0, 0.8333, 0.3582], ["H", 0.0, 0.3333, 0.3582], ["Si", 0.0011, 0.5026, 0.9995], ["Si", 0.1638, 0.8374, 0.0002], ["Si", 0.9969, 0.0001, 0.0006], ["Si", 0.1611, 0.333, 0.0012], ["Si", 0.3391, 0.6737, 0.9983], ["Si", 0.3273, 0.1651, 0.0016], ["Si", 0.4861, 0.4916, 0.9979], ["Si", 0.6644, 0.8414, 0.0022], ["Si", 0.5002, 0.0088, 0.0], ["Si", 0.6701, 0.3397, 0.9997], ["Si", 0.8299, 0.6666, 0.001], ["Si", 0.8306, 0.1706, 0.0005], ["C", 0.1681, 0.6702, 0.0127], ["C", 0.3318, 0.0019, 0.0149], ["C", 0.1626, 0.1673, 0.0154], ["C", 0.329, 0.5009, 0.0139], ["C", 0.4986, 0.8408, 0.0151], ["C", 0.499, 0.3336, 0.0135], ["C", 0.6586, 0.665, 0.0126], ["C", 0.834, 0.0051, 0.015], ["C", 0.6663, 0.1719, 0.0146], ["C", 0.8345, 0.5033, 0.0146], ["C", 0.9956, 0.8336, 0.0151], ["C", 0.9976, 0.3352, 0.0152], ["Si", 0.1671, 0.6671, 0.0569], ["Si", 0.3333, 0.0001, 0.0579], ["Si", 0.1656, 0.1666, 0.0582], ["Si", 0.3329, 0.5005, 0.0574], ["Si", 0.4993, 0.8347, 0.0579], ["Si", 0.5002, 0.3337, 0.0574], ["Si", 0.6644, 0.6656, 0.0571], ["Si", 0.8339, 0.0014, 0.0581], ["Si", 0.6666, 0.1676, 0.0578], ["Si", 0.8338, 0.5004, 0.0578], ["Si", 0.9993, 0.8333, 0.058], ["Si", 0.9997, 0.3337, 0.058], ["C", 0.1667, 0.5, 0.072], ["C", 0.3333, 0.8333, 0.072], ["C", 0.1667, 1.0, 0.072], ["C", 0.3333, 0.3333, 0.072], ["C", 0.5, 0.6667, 0.072], ["C", 0.5, 0.1667, 0.072], ["C", 0.6667, 0.5, 0.072], ["C", 0.8333, 0.8333, 0.072], ["C", 0.6667, 1.0, 0.072], ["C", 0.8333, 0.3333, 0.072], ["C", 0.0, 0.6667, 0.072], ["C", 0.0, 0.1667, 0.072], ["Si", 0.1667, 0.5, 0.1154], ["Si", 0.3333, 0.8333, 0.1154], ["Si", 0.1667, 1.0, 0.1154], ["Si", 0.3333, 0.3333, 0.1154], ["Si", 0.5, 0.6667, 0.1154], ["Si", 0.5, 0.1667, 0.1154], ["Si", 0.6667, 0.5, 0.1154], ["Si", 0.8333, 0.8333, 0.1154], ["Si", 0.6667, 1.0, 0.1154], ["Si", 0.8333, 0.3333, 0.1154], ["Si", 0.0, 0.6667, 0.1154], ["Si", 0.0, 0.1667, 0.1154], ["C", 0.1667, 0.6667, 0.1299], ["C", 0.3333, 0.0, 0.1299], ["C", 0.1667, 0.1667, 0.1299], ["C", 0.3333, 0.5, 0.1299], ["C", 0.5, 0.8333, 0.1299], ["C", 0.5, 0.3333, 0.1299], ["C", 0.6667, 0.6667, 0.1299], ["C", 0.8333, 0.0, 0.1299], ["C", 0.6667, 0.1667, 0.1299], ["C", 0.8333, 0.5, 0.1299], ["C", 0.0, 0.8333, 0.1299], ["C", 0.0, 0.3333, 0.1299], ["Si", 0.1667, 0.6667, 0.1731], ["Si", 0.3333, 0.0, 0.1731], ["Si", 0.1667, 0.1667, 0.1731], ["Si", 0.3333, 0.5, 0.1731], ["Si", 0.5, 0.8333, 0.1731], ["Si", 0.5, 0.3333, 0.1731], ["Si", 0.6667, 0.6667, 0.1731], ["Si", 0.8333, 0.0, 0.1731], ["Si", 0.6667, 0.1667, 0.1731], ["Si", 0.8333, 0.5, 0.1731], ["Si", 0.0, 0.8333, 0.1731], ["Si", 0.0, 0.3333, 0.1731], ["C", 1.0, 0.5, 0.1874], ["C", 0.1667, 0.8333, 0.1874], ["C", 0.0, 0.0, 0.1874], ["C", 0.1667, 0.3333, 0.1874], ["C", 0.3333, 0.6667, 0.1874], ["C", 0.3333, 0.1667, 0.1874], ["C", 0.5, 0.5, 0.1874], ["C", 0.6667, 0.8333, 0.1874], ["C", 0.5, 1.0, 0.1874], ["C", 0.6667, 0.3333, 0.1874], ["C", 0.8333, 0.6667, 0.1874], ["C", 0.8333, 0.1667, 0.1874], ["Si", 1.0, 0.5, 0.2308], ["Si", 0.1667, 0.8333, 0.2308], ["Si", 0.0, 0.0, 0.2308], ["Si", 0.1667, 0.3333, 0.2308], ["Si", 0.3333, 0.6667, 0.2308], ["Si", 0.3333, 0.1667, 0.2308], ["Si", 0.5, 0.5, 0.2308], ["Si", 0.6667, 0.8333, 0.2308], ["Si", 0.5, 1.0, 0.2308], ["Si", 0.6667, 0.3333, 0.2308], ["Si", 0.8333, 0.6667, 0.2308], ["Si", 0.8333, 0.1667, 0.2308], ["C", 0.1667, 0.6667, 0.2453], ["C", 0.3333, 0.0, 0.2453], ["C", 0.1667, 0.1667, 0.2453], ["C", 0.3333, 0.5, 0.2453], ["C", 0.5, 0.8333, 0.2453], ["C", 0.5, 0.3333, 0.2453], ["C", 0.6667, 0.6667, 0.2453], ["C", 0.8333, 0.0, 0.2453], ["C", 0.6667, 0.1667, 0.2453], ["C", 0.8333, 0.5, 0.2453], ["C", 0.0, 0.8333, 0.2453], ["C", 0.0, 0.3333, 0.2453], ["H", 0.1667, 0.6667, 0.2698], ["H", 0.3333, 0.0, 0.2698], ["H", 0.1667, 0.1667, 0.2698], ["H", 0.3333, 0.5, 0.2698], ["H", 0.5, 0.8333, 0.2698], ["H", 0.5, 0.3333, 0.2698], ["H", 0.6667, 0.6667, 0.2698], ["H", 0.8333, 0.0, 0.2698], ["H", 0.6667, 0.1667, 0.2698], ["H", 0.8333, 0.5, 0.2698], ["H", 0.0, 0.8333, 0.2698], ["H", 0.0, 0.3333, 0.2698], ["O", 0.152, 0.3207, 0.6667], ["O", 0.6264, 0.8077, 0.7346], ["O", 0.229, 0.5139, 0.8257], ["O", 0.8989, 0.7325, 0.8437], ["O", 0.5233, 0.4203, 0.9037], ["Be", 0.6146, 0.1808, 0.6832], ["O", 0.3155, 0.735, 0.7418], ["O", 0.6799, 0.8376, 0.6653], ["O", 0.5392, 0.4044, 0.7055], ["O", 0.8342, 0.1968, 0.9625], ["O", 0.9808, 0.8504, 0.9116], ["Be", 0.9524, 0.6976, 0.8996], ["O", 0.9885, 0.9764, 0.6673], ["O", 0.3536, 0.3603, 0.8021], ["Be", 0.491, 0.8363, 0.8831], ["O", 0.9865, 0.942, 0.8056], ["Hf", 0.3352, 0.3466, 0.6917], ["Be", 0.2366, 0.8017, 0.8892], ["Be", 0.5338, 0.1274, 0.7888], ["O", 0.6614, 0.1712, 0.9115], ["Be", 0.2213, 0.8157, 0.7426], ["O", 0.0013, 0.9118, 0.7242], ["O", 0.8104, 0.5553, 0.9102], ["O", 0.2065, 0.859, 0.8299], ["O", 0.7921, 0.5074, 0.7755], ["O", 0.6929, 0.3516, 0.9613], ["O", 0.6212, 0.9958, 0.8688], ["O", 0.0914, 0.4413, 0.7764], ["Be", 0.6693, 0.0249, 0.9065], ["Hf", 0.7745, 0.5501, 0.8201], ["O", 0.3398, 0.7752, 0.8685], ["O", 0.5163, 0.0438, 0.9624], ["Hf", 0.8096, 0.8954, 0.7001], ["Be", 0.0608, 0.0842, 0.7343], ["O", 0.0608, 0.1482, 0.7673], ["Hf", 0.1807, 0.9821, 0.6946], ["Be", 0.9819, 0.2464, 0.6882], ["O", 0.784, 0.967, 0.9072], ["O", 0.3963, 0.5928, 0.7773], ["Be", 0.1344, 0.9082, 0.7979], ["O", 0.6017, 0.1892, 0.7193], ["O", 0.5031, 0.5201, 0.664], ["O", 0.3157, 0.4915, 0.7186], ["Be", 0.4717, 0.0564, 0.7339], ["Hf", 0.6064, 0.1934, 0.866], ["O", 0.3012, 0.9313, 0.9132], ["O", 0.3053, 0.6536, 0.6669], ["O", 0.8304, 0.2471, 0.8497], ["Hf", 0.4468, 0.6151, 0.8421], ["Hf", 0.7321, 0.0539, 0.824], ["Be", 0.3648, 0.3269, 0.8893], ["Be", 0.4292, 0.945, 0.9335], ["Be", 0.5257, 0.5155, 0.9307], ["Be", 0.4138, 0.5324, 0.7455], ["O", 0.3429, 0.41, 0.8614], ["Be", 0.8417, 0.8886, 0.785], ["O", 0.8228, 0.6541, 0.9633], ["O", 0.9961, 0.479, 0.9622], ["O", 0.3757, 0.6921, 0.9622], ["Be", 0.6728, 0.6898, 0.7449], ["O", 0.8031, 0.7509, 0.7688], ["O", 0.6816, 0.4118, 0.8568], ["Be", 0.6733, 0.4731, 0.89], ["O", 0.0836, 0.2314, 0.8252], ["O", 0.5166, 0.0391, 0.6663], ["O", 0.85, 0.1733, 0.6663], ["Be", 0.2472, 0.3453, 0.8306], ["O", 0.9884, 0.986, 0.9626], ["O", 0.8429, 0.226, 0.7913], ["O", 0.1737, 0.8477, 0.6634], ["O", 0.299, 0.1617, 0.9646], ["Be", 0.7193, 0.8962, 0.8749], ["Be", 0.2937, 0.0358, 0.8366], ["Be", 0.7986, 0.513, 0.9451], ["O", 0.1091, 0.8054, 0.7704], ["O", 0.6009, 0.6776, 0.9294], ["Be", 0.3693, 0.2319, 0.7934], ["O", 0.7246, 0.9339, 0.7878], ["Hf", 0.808, 0.8357, 0.9355], ["O", 0.1646, 0.8604, 0.9639], ["O", 0.9242, 0.1059, 0.7177], ["O", 0.5108, 0.0116, 0.7653], ["Be", 0.3324, 0.8147, 0.8346], ["O", 0.5695, 0.7447, 0.8735], ["O", 0.2469, 0.0852, 0.8059], ["O", 0.3181, 0.1636, 0.6656], ["O", 0.5076, 0.2491, 0.7774], ["O", 0.515, 0.8785, 0.9187], ["O", 0.9961, 0.5153, 0.6666], ["Hf", 0.9263, 0.6883, 0.7426], ["Hf", 0.965, 0.2577, 0.7534], ["Be", 0.2818, 0.2916, 0.9477], ["O", 0.8162, 0.9416, 0.8468], ["Be", 0.5228, 0.7657, 0.9435], ["O", 0.7452, 0.6829, 0.7132], ["Be", 0.2413, 0.5293, 0.7899], ["O", 0.098, 0.7138, 0.7169], ["O", 0.9703, 0.5513, 0.8282], ["Be", 0.0895, 0.1173, 0.802], ["Hf", 0.5025, 0.8217, 0.7676], ["O", 0.4494, 0.7989, 0.8157], ["O", 0.7938, 0.606, 0.6645], ["Hf", 0.1733, 0.0022, 0.9319], ["O", 0.312, 0.9765, 0.7263], ["Be", 0.648, 0.5592, 0.6857], ["Be", 0.0473, 0.7096, 0.8463], ["Hf", 0.997, 0.3763, 0.8221], ["Be", 0.8398, 0.486, 0.6803], ["O", 0.2103, 0.1743, 0.7173], ["Be", 0.4864, 0.5048, 0.7898], ["O", 0.0777, 0.7075, 0.8815], ["O", 0.4411, 0.4444, 0.9609], ["Hf", 0.1812, 0.5856, 0.7035], ["O", 0.5495, 0.5198, 0.7558], ["O", 0.3985, 0.1283, 0.8617], ["O", 0.8281, 0.4902, 0.7176], ["O", 0.1422, 0.3194, 0.9629], ["O", 0.5953, 0.5884, 0.8184], ["O", 0.2502, 0.2183, 0.914], ["Be", 0.9963, 0.334, 0.9565], ["O", 0.6978, 0.3312, 0.6655], ["Be", 0.6779, 0.1984, 0.9472], ["Be", 0.9055, 0.8769, 0.836], ["Hf", 0.6388, 0.3778, 0.7408], ["O", 0.0249, 0.3745, 0.7139], ["O", 0.5734, 0.1102, 0.8212], ["O", 0.6726, 0.8696, 0.9656]]}, "structure_after_r2scan": {"lattice_angstrom": [[9.228, 5.328, 0.0], [-9.228, 5.328, 0.0], [0.0, 0.0, 43.635]], "sites_fractional": [["Si", 0.001, 0.4974, 0.6273], ["Si", 0.1673, 0.8324, 0.6266], ["Si", 0.9991, 0.9948, 0.6278], ["Si", 0.1673, 0.3338, 0.6271], ["Si", 0.3311, 0.6658, 0.6302], ["Si", 0.3344, 0.1657, 0.6269], ["Si", 0.5028, 0.5045, 0.6266], ["Si", 0.6692, 0.8342, 0.6284], ["Si", 0.5036, 0.0048, 0.6295], ["Si", 0.6721, 0.3299, 0.6272], ["Si", 0.8285, 0.6547, 0.6274], ["Si", 0.8388, 0.1676, 0.6288], ["C", 0.167, 0.6652, 0.6139], ["C", 0.3354, 0.0003, 0.6133], ["C", 0.1662, 0.1648, 0.614], ["C", 0.334, 0.5009, 0.6138], ["C", 0.4997, 0.8331, 0.616], ["C", 0.5033, 0.334, 0.6144], ["C", 0.6692, 0.668, 0.6131], ["C", 0.8355, 0.9999, 0.6139], ["C", 0.6705, 0.1647, 0.6132], ["C", 0.8354, 0.4957, 0.6123], ["C", 0.9967, 0.8273, 0.6138], ["C", 0.0027, 0.3334, 0.6129], ["Si", 0.1667, 0.666, 0.5705], ["Si", 0.3341, 0.0002, 0.5703], ["Si", 0.166, 0.1661, 0.5704], ["Si", 0.3332, 0.5006, 0.5705], ["Si", 0.4996, 0.8333, 0.5714], ["Si", 0.5007, 0.3332, 0.5705], ["Si", 0.6674, 0.6673, 0.5702], ["Si", 0.8336, 0.0002, 0.5706], ["Si", 0.6675, 0.1661, 0.5704], ["Si", 0.8339, 0.4991, 0.5698], ["Si", 0.9986, 0.8318, 0.5704], ["Si", 0.0002, 0.3333, 0.5701], ["C", 0.1667, 0.5, 0.556], ["C", 0.3333, 0.8333, 0.556], ["C", 0.1667, 1.0, 0.556], ["C", 0.3333, 0.3333, 0.556], ["C", 0.5, 0.6667, 0.556], ["C", 0.5, 0.1667, 0.556], ["C", 0.6667, 0.5, 0.556], ["C", 0.8333, 0.8333, 0.556], ["C", 0.6667, 1.0, 0.556], ["C", 0.8333, 0.3333, 0.556], ["C", 0.0, 0.6667, 0.556], ["C", 0.0, 0.1667, 0.556], ["Si", 0.1667, 0.5, 0.5126], ["Si", 0.3333, 0.8333, 0.5126], ["Si", 0.1667, 1.0, 0.5126], ["Si", 0.3333, 0.3333, 0.5126], ["Si", 0.5, 0.6667, 0.5126], ["Si", 0.5, 0.1667, 0.5126], ["Si", 0.6667, 0.5, 0.5126], ["Si", 0.8333, 0.8333, 0.5126], ["Si", 0.6667, 1.0, 0.5126], ["Si", 0.8333, 0.3333, 0.5126], ["Si", 0.0, 0.6667, 0.5126], ["Si", 0.0, 0.1667, 0.5126], ["C", 0.1667, 0.6667, 0.4982], ["C", 0.3333, 0.0, 0.4982], ["C", 0.1667, 0.1667, 0.4982], ["C", 0.3333, 0.5, 0.4982], ["C", 0.5, 0.8333, 0.4982], ["C", 0.5, 0.3333, 0.4982], ["C", 0.6667, 0.6667, 0.4982], ["C", 0.8333, 0.0, 0.4982], ["C", 0.6667, 0.1667, 0.4982], ["C", 0.8333, 0.5, 0.4982], ["C", 0.0, 0.8333, 0.4982], ["C", 0.0, 0.3333, 0.4982], ["Si", 0.1667, 0.6667, 0.4549], ["Si", 0.3333, 0.0, 0.4549], ["Si", 0.1667, 0.1667, 0.4549], ["Si", 0.3333, 0.5, 0.4549], ["Si", 0.5, 0.8333, 0.4549], ["Si", 0.5, 0.3333, 0.4549], ["Si", 0.6667, 0.6667, 0.4549], ["Si", 0.8333, 0.0, 0.4549], ["Si", 0.6667, 0.1667, 0.4549], ["Si", 0.8333, 0.5, 0.4549], ["Si", 0.0, 0.8333, 0.4549], ["Si", 0.0, 0.3333, 0.4549], ["C", 1.0, 0.5, 0.4406], ["C", 0.1667, 0.8333, 0.4406], ["C", 0.0, 0.0, 0.4406], ["C", 0.1667, 0.3333, 0.4406], ["C", 0.3333, 0.6667, 0.4406], ["C", 0.3333, 0.1667, 0.4406], ["C", 0.5, 0.5, 0.4406], ["C", 0.6667, 0.8333, 0.4406], ["C", 0.5, 1.0, 0.4406], ["C", 0.6667, 0.3333, 0.4406], ["C", 0.8333, 0.6667, 0.4406], ["C", 0.8333, 0.1667, 0.4406], ["Si", 1.0, 0.5, 0.3972], ["Si", 0.1667, 0.8333, 0.3972], ["Si", 0.0, 0.0, 0.3972], ["Si", 0.1667, 0.3333, 0.3972], ["Si", 0.3333, 0.6667, 0.3972], ["Si", 0.3333, 0.1667, 0.3972], ["Si", 0.5, 0.5, 0.3972], ["Si", 0.6667, 0.8333, 0.3972], ["Si", 0.5, 1.0, 0.3972], ["Si", 0.6667, 0.3333, 0.3972], ["Si", 0.8333, 0.6667, 0.3972], ["Si", 0.8333, 0.1667, 0.3972], ["C", 0.1667, 0.6667, 0.3828], ["C", 0.3333, 0.0, 0.3828], ["C", 0.1667, 0.1667, 0.3828], ["C", 0.3333, 0.5, 0.3828], ["C", 0.5, 0.8333, 0.3828], ["C", 0.5, 0.3333, 0.3828], ["C", 0.6667, 0.6667, 0.3828], ["C", 0.8333, 0.0, 0.3828], ["C", 0.6667, 0.1667, 0.3828], ["C", 0.8333, 0.5, 0.3828], ["C", 0.0, 0.8333, 0.3828], ["C", 0.0, 0.3333, 0.3828], ["H", 0.1667, 0.6667, 0.3582], ["H", 0.3333, 0.0, 0.3582], ["H", 0.1667, 0.1667, 0.3582], ["H", 0.3333, 0.5, 0.3582], ["H", 0.5, 0.8333, 0.3582], ["H", 0.5, 0.3333, 0.3582], ["H", 0.6667, 0.6667, 0.3582], ["H", 0.8333, 0.0, 0.3582], ["H", 0.6667, 0.1667, 0.3582], ["H", 0.8333, 0.5, 0.3582], ["H", 0.0, 0.8333, 0.3582], ["H", 0.0, 0.3333, 0.3582], ["Si", 0.9988, 0.502, 0.9997], ["Si", 0.1647, 0.8357, 0.0002], ["Si", 0.9978, 0.9983, 0.0006], ["Si", 0.1617, 0.3323, 0.0008], ["Si", 0.3403, 0.6711, 0.9979], ["Si", 0.3277, 0.1636, 0.0019], ["Si", 0.4869, 0.4895, 0.9981], ["Si", 0.6651, 0.8387, 0.002], ["Si", 0.5005, 0.0059, 0.0001], ["Si", 0.6688, 0.3358, 0.9997], ["Si", 0.831, 0.6643, 0.001], ["Si", 0.8302, 0.1676, 0.0006], ["C", 0.1683, 0.6679, 0.0123], ["C", 0.3324, 0.0002, 0.0149], ["C", 0.1627, 0.1665, 0.0153], ["C", 0.3296, 0.4992, 0.0139], ["C", 0.4992, 0.8383, 0.0149], ["C", 0.4991, 0.3316, 0.0136], ["C", 0.6596, 0.6632, 0.0125], ["C", 0.8344, 0.0032, 0.0149], ["C", 0.6661, 0.1691, 0.0148], ["C", 0.8331, 0.5005, 0.015], ["C", 0.9966, 0.832, 0.0151], ["C", 0.9975, 0.3346, 0.0147], ["Si", 0.1672, 0.6667, 0.0568], ["Si", 0.3334, 0.9998, 0.0579], ["Si", 0.1655, 0.1664, 0.0581], ["Si", 0.3329, 0.5001, 0.0573], ["Si", 0.4993, 0.8343, 0.0578], ["Si", 0.5003, 0.3332, 0.0574], ["Si", 0.6645, 0.6651, 0.057], ["Si", 0.834, 0.0011, 0.058], ["Si", 0.6665, 0.167, 0.0579], ["Si", 0.8335, 0.4999, 0.0579], ["Si", 0.9993, 0.833, 0.0579], ["Si", 0.9997, 0.3336, 0.0579], ["C", 0.1667, 0.5, 0.072], ["C", 0.3333, 0.8333, 0.072], ["C", 0.1667, 1.0, 0.072], ["C", 0.3333, 0.3333, 0.072], ["C", 0.5, 0.6667, 0.072], ["C", 0.5, 0.1667, 0.072], ["C", 0.6667, 0.5, 0.072], ["C", 0.8333, 0.8333, 0.072], ["C", 0.6667, 1.0, 0.072], ["C", 0.8333, 0.3333, 0.072], ["C", 0.0, 0.6667, 0.072], ["C", 0.0, 0.1667, 0.072], ["Si", 0.1667, 0.5, 0.1154], ["Si", 0.3333, 0.8333, 0.1154], ["Si", 0.1667, 1.0, 0.1154], ["Si", 0.3333, 0.3333, 0.1154], ["Si", 0.5, 0.6667, 0.1154], ["Si", 0.5, 0.1667, 0.1154], ["Si", 0.6667, 0.5, 0.1154], ["Si", 0.8333, 0.8333, 0.1154], ["Si", 0.6667, 1.0, 0.1154], ["Si", 0.8333, 0.3333, 0.1154], ["Si", 0.0, 0.6667, 0.1154], ["Si", 0.0, 0.1667, 0.1154], ["C", 0.1667, 0.6667, 0.1299], ["C", 0.3333, 0.0, 0.1299], ["C", 0.1667, 0.1667, 0.1299], ["C", 0.3333, 0.5, 0.1299], ["C", 0.5, 0.8333, 0.1299], ["C", 0.5, 0.3333, 0.1299], ["C", 0.6667, 0.6667, 0.1299], ["C", 0.8333, 0.0, 0.1299], ["C", 0.6667, 0.1667, 0.1299], ["C", 0.8333, 0.5, 0.1299], ["C", 0.0, 0.8333, 0.1299], ["C", 0.0, 0.3333, 0.1299], ["Si", 0.1667, 0.6667, 0.1731], ["Si", 0.3333, 0.0, 0.1731], ["Si", 0.1667, 0.1667, 0.1731], ["Si", 0.3333, 0.5, 0.1731], ["Si", 0.5, 0.8333, 0.1731], ["Si", 0.5, 0.3333, 0.1731], ["Si", 0.6667, 0.6667, 0.1731], ["Si", 0.8333, 0.0, 0.1731], ["Si", 0.6667, 0.1667, 0.1731], ["Si", 0.8333, 0.5, 0.1731], ["Si", 0.0, 0.8333, 0.1731], ["Si", 0.0, 0.3333, 0.1731], ["C", 1.0, 0.5, 0.1874], ["C", 0.1667, 0.8333, 0.1874], ["C", 0.0, 0.0, 0.1874], ["C", 0.1667, 0.3333, 0.1874], ["C", 0.3333, 0.6667, 0.1874], ["C", 0.3333, 0.1667, 0.1874], ["C", 0.5, 0.5, 0.1874], ["C", 0.6667, 0.8333, 0.1874], ["C", 0.5, 1.0, 0.1874], ["C", 0.6667, 0.3333, 0.1874], ["C", 0.8333, 0.6667, 0.1874], ["C", 0.8333, 0.1667, 0.1874], ["Si", 1.0, 0.5, 0.2308], ["Si", 0.1667, 0.8333, 0.2308], ["Si", 0.0, 0.0, 0.2308], ["Si", 0.1667, 0.3333, 0.2308], ["Si", 0.3333, 0.6667, 0.2308], ["Si", 0.3333, 0.1667, 0.2308], ["Si", 0.5, 0.5, 0.2308], ["Si", 0.6667, 0.8333, 0.2308], ["Si", 0.5, 1.0, 0.2308], ["Si", 0.6667, 0.3333, 0.2308], ["Si", 0.8333, 0.6667, 0.2308], ["Si", 0.8333, 0.1667, 0.2308], ["C", 0.1667, 0.6667, 0.2453], ["C", 0.3333, 0.0, 0.2453], ["C", 0.1667, 0.1667, 0.2453], ["C", 0.3333, 0.5, 0.2453], ["C", 0.5, 0.8333, 0.2453], ["C", 0.5, 0.3333, 0.2453], ["C", 0.6667, 0.6667, 0.2453], ["C", 0.8333, 0.0, 0.2453], ["C", 0.6667, 0.1667, 0.2453], ["C", 0.8333, 0.5, 0.2453], ["C", 0.0, 0.8333, 0.2453], ["C", 0.0, 0.3333, 0.2453], ["H", 0.1667, 0.6667, 0.2698], ["H", 0.3333, 0.0, 0.2698], ["H", 0.1667, 0.1667, 0.2698], ["H", 0.3333, 0.5, 0.2698], ["H", 0.5, 0.8333, 0.2698], ["H", 0.5, 0.3333, 0.2698], ["H", 0.6667, 0.6667, 0.2698], ["H", 0.8333, 0.0, 0.2698], ["H", 0.6667, 0.1667, 0.2698], ["H", 0.8333, 0.5, 0.2698], ["H", 0.0, 0.8333, 0.2698], ["H", 0.0, 0.3333, 0.2698], ["O", 0.1652, 0.3419, 0.6654], ["O", 0.5822, 0.743, 0.7389], ["O", 0.2401, 0.4982, 0.8268], ["O", 0.9082, 0.7201, 0.8433], ["O", 0.5369, 0.4122, 0.9048], ["Be", 0.6125, 0.1784, 0.6828], ["O", 0.323, 0.7312, 0.7449], ["O", 0.6869, 0.8405, 0.6656], ["O", 0.5426, 0.4014, 0.7055], ["O", 0.835, 0.1936, 0.9625], ["O", 0.9862, 0.8424, 0.9119], ["Be", 0.9622, 0.6891, 0.9014], ["O", 0.0004, 0.9808, 0.666], ["O", 0.3667, 0.3505, 0.8036], ["Be", 0.4975, 0.8254, 0.8831], ["O", 0.995, 0.932, 0.8059], ["Hf", 0.3386, 0.3483, 0.6924], ["Be", 0.2438, 0.7977, 0.8908], ["Be", 0.5536, 0.1225, 0.7889], ["O", 0.6669, 0.1611, 0.9118], ["Be", 0.2281, 0.8101, 0.7434], ["O", 0.0196, 0.9039, 0.7222], ["O", 0.8259, 0.5437, 0.9116], ["O", 0.2096, 0.8463, 0.8303], ["O", 0.8077, 0.5037, 0.7754], ["O", 0.6924, 0.3436, 0.9616], ["O", 0.6341, 0.9866, 0.8688], ["O", 0.1091, 0.4296, 0.7765], ["Be", 0.6771, 0.0154, 0.9071], ["Hf", 0.7859, 0.5354, 0.8208], ["O", 0.3452, 0.7709, 0.8704], ["O", 0.5191, 0.0386, 0.9623], ["Hf", 0.8357, 0.8962, 0.6971], ["Be", 0.065, 0.0675, 0.7353], ["O", 0.079, 0.1409, 0.7677], ["Hf", 0.2007, 0.9876, 0.694], ["Be", 0.9948, 0.3249, 0.6791], ["O", 0.7905, 0.9573, 0.9075], ["O", 0.4128, 0.5845, 0.7805], ["Be", 0.1398, 0.8973, 0.7983], ["O", 0.603, 0.1858, 0.7187], ["O", 0.5063, 0.5183, 0.664], ["O", 0.3338, 0.4943, 0.7209], ["Be", 0.4817, 0.0502, 0.7341], ["Hf", 0.6159, 0.1815, 0.866], ["O", 0.3078, 0.9296, 0.9139], ["O", 0.3113, 0.6573, 0.6677], ["O", 0.8489, 0.2426, 0.8501], ["Hf", 0.4604, 0.6008, 0.8411], ["Hf", 0.7573, 0.0531, 0.8255], ["Be", 0.3772, 0.3247, 0.8908], ["Be", 0.4372, 0.9414, 0.9332], ["Be", 0.5379, 0.5079, 0.9316], ["Be", 0.4568, 0.5721, 0.7446], ["O", 0.3563, 0.4003, 0.8621], ["Be", 0.8511, 0.8821, 0.7852], ["O", 0.8297, 0.649, 0.9634], ["O", 0.9813, 0.4777, 0.9616], ["O", 0.3782, 0.6872, 0.9619], ["Be", 0.6842, 0.6803, 0.7452], ["O", 0.8196, 0.7543, 0.7665], ["O", 0.694, 0.3998, 0.8581], ["Be", 0.6879, 0.4606, 0.8918], ["O", 0.0947, 0.2173, 0.8258], ["O", 0.5145, 0.0363, 0.6661], ["O", 0.8624, 0.184, 0.6658], ["Be", 0.2577, 0.3333, 0.8318], ["O", 0.9913, 0.9837, 0.9626], ["O", 0.8607, 0.217, 0.7909], ["O", 0.1703, 0.8422, 0.6635], ["O", 0.3002, 0.159, 0.9649], ["Be", 0.7266, 0.8862, 0.8753], ["Be", 0.2999, 0.0215, 0.8363], ["Be", 0.827, 0.505, 0.9472], ["O", 0.1171, 0.8003, 0.7703], ["O", 0.6067, 0.6695, 0.9293], ["Be", 0.3827, 0.2228, 0.7946], ["O", 0.729, 0.921, 0.7891], ["Hf", 0.8135, 0.8269, 0.9363], ["O", 0.1663, 0.8562, 0.9638], ["O", 0.903, 0.066, 0.7247], ["O", 0.5277, 0.0094, 0.7645], ["Be", 0.3319, 0.7995, 0.8366], ["O", 0.5753, 0.7347, 0.8728], ["O", 0.2569, 0.0741, 0.8059], ["O", 0.326, 0.1683, 0.6651], ["O", 0.5225, 0.2427, 0.7788], ["O", 0.5214, 0.8718, 0.9186], ["O", 0.9872, 0.4793, 0.6657], ["Hf", 0.9373, 0.6822, 0.7419], ["Hf", 0.979, 0.2464, 0.7524], ["Be", 0.2861, 0.2895, 0.9478], ["O", 0.8285, 0.9293, 0.848], ["Be", 0.5273, 0.7582, 0.9436], ["O", 0.7518, 0.6841, 0.7123], ["Be", 0.2566, 0.5109, 0.7909], ["O", 0.1085, 0.7012, 0.7177], ["O", 0.9842, 0.5421, 0.8287], ["Be", 0.1026, 0.1075, 0.8022], ["Hf", 0.5077, 0.8154, 0.7721], ["O", 0.4454, 0.783, 0.8176], ["O", 0.8003, 0.6047, 0.6641], ["Hf", 0.1772, 0.9987, 0.9324], ["O", 0.3213, 0.9694, 0.7264], ["Be", 0.6508, 0.5567, 0.6858], ["Be", 0.0534, 0.6982, 0.8472], ["Hf", 0.014, 0.3698, 0.8217], ["Be", 0.8376, 0.4778, 0.6796], ["O", 0.2073, 0.1701, 0.7161], ["Be", 0.4975, 0.4935, 0.7895], ["O", 0.0859, 0.701, 0.8824], ["O", 0.443, 0.4408, 0.9609], ["Hf", 0.2103, 0.5895, 0.7074], ["O", 0.5658, 0.5112, 0.7566], ["O", 0.4091, 0.113, 0.8604], ["O", 0.8298, 0.4858, 0.7165], ["O", 0.1411, 0.3217, 0.9626], ["O", 0.6122, 0.5771, 0.8181], ["O", 0.2583, 0.2178, 0.9143], ["Be", 0.9933, 0.3328, 0.957], ["O", 0.6946, 0.3281, 0.665], ["Be", 0.6782, 0.1914, 0.9476], ["Be", 0.916, 0.8648, 0.8364], ["Hf", 0.6443, 0.3743, 0.741], ["O", 0.0389, 0.3762, 0.7142], ["O", 0.5948, 0.1028, 0.821], ["O", 0.675, 0.8626, 0.9652]]}, "definitions": "The barrier for holes is the channel's valence edge less the insulator's, and that for electrons is the insulator's conduction edge less the channel's. By our own rule, the glass's valence edge passes over one filled level for every 20 anions, which in oxides usually puts it 0.2 to 0.7 eV under the highest, and with nitrogen can put it further. Its conduction edge passes over up to as many empty levels that are spread over fewer than ten atoms.", "run_times": ["r²SCAN and HSE06 on the channel's crystal (8 atoms): 8 s on 16 vCPUs (Intel Xeon).", "melt, quench and vibrations of the glass with PET-MAD, 6 runs (124 atoms): 1,548 to 3,564 s each on 4 vCPUs (AMD EPYC, Intel Xeon).", "r²SCAN relaxation of the glass in the DFT code, 6 runs (124 atoms): 141 to 421 s each on 16 vCPUs (AMD EPYC, Intel Xeon).", "levels of the glass in the DFT code, once with HSE06 and twice with dielectric-dependent PBE0, 6 runs (124 atoms): 295 to 444 s each on 16 vCPUs (AMD EPYC).", "melt and quench of the insulator on the channel with PET-MAD, 10 runs (295 atoms): 850 to 1,586 s each on 16 vCPUs (AMD EPYC, Intel Xeon).", "r²SCAN relaxation of the stack in the DFT code, 10 runs (391 atoms): 220 to 431 s each on 16 vCPUs (AMD EPYC, Intel Xeon)."]}